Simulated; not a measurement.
{"formula": "RbCr5O8", "space_group": "C2/m", "property": "magnetic ordering temperature, exchange couplings and magnons", "method": {"name": "r²SCAN linear response, with a classical Monte Carlo", "program": "The DFT code and UppASD 6.0.2"}, "notes": ["These values belong to the calculated collinear order, which may well not be the real one, and another order would have others.", "The spins are turned slightly, with all the electrons free to relax, and the energy is mapped on E = −Σ J e·e over pairs of unit vectors, so a positive J favours parallel spins.", "The response leaves out the U with which the crystal was relaxed.", "The model leaves out anisotropy, which can hold a collinear order against a small gain.", "The Curie–Weiss temperature is much rougher than an ordering temperature, and can have the wrong sign where couplings compete.", "A coupling's neighbours are the number of such pairs that an atom of its first site has, on average.", "With the same couplings, quantum spins S would have mean-field and Curie–Weiss temperatures (S + 1)/S times as large as these classical ones.", "An element's sites are numbered as they come in the structure.", "The remaining notes are on the crystal's structure and ground state.", "In our tests on oxides, the gap in r²SCAN with a U missed measured ones by 0.5 eV on average, and was about as often too wide as too narrow.", "r²SCAN+U can choose the wrong magnetic order, or give one to a crystal that really has none."], "caution": "Some of these results are doubtful; see the notes after them.", "structure": {"cell": {"a": 14.899, "b": 2.977, "c": 7.431, "beta": 106.01}, "sites": [["Rb", "2a", 0, 0, 0], ["Cr", "2d", 0, 0.5, 0.5], ["Cr", "4i", 0.1595, 0, 0.4655], ["Cr", "4i", 0.2044, 0, 0.8324], ["O", "4i", 0.0789, 0, 0.6353], ["O", "4i", 0.2656, 0, 0.3493], ["O", "4i", 0.324, 0, 0.0258], ["O", "4i", 0.4127, 0, 0.6626]], "relaxed_in": "r²SCAN+U (U = 1 eV on Cr)", "starting_structure": "a calculated one from the Open Quantum Materials Database"}, "values": {"neel_temperature_K": 88, "mean_field_temperature_K": 334, "curie_weiss_temperature_K": -271, "model_keeps_the_order": false, "magnon_bandwidth_meV": null, "mean_spins_with_what_they_induce_μB": {"Cr1": 2.91, "Cr2": 2.86, "Cr3": 2.94}, "chief_couplings": [{"pair": "Cr2–Cr3", "distance_Å": 2.62, "neighbours": 1, "spins": "opposed", "J_meV": -56.3}, {"pair": "Cr2–Cr3", "distance_Å": 3.7, "neighbours": 2, "spins": "parallel", "J_meV": 2.3}, {"pair": "Cr1–Cr2", "distance_Å": 2.88, "neighbours": 4, "spins": "opposed", "J_meV": -11.6}, {"pair": "Cr3–Cr3", "distance_Å": 2.9, "neighbours": 2, "spins": "parallel", "J_meV": 0.02}, {"pair": "Cr3–Cr3", "distance_Å": 2.98, "neighbours": 2, "spins": "parallel", "J_meV": 2.1}, {"pair": "Cr1–Cr1", "distance_Å": 2.98, "neighbours": 2, "spins": "parallel", "J_meV": -6.9}, {"pair": "Cr2–Cr2", "distance_Å": 2.98, "neighbours": 2, "spins": "parallel", "J_meV": 1.8}, {"pair": "Cr2–Cr2", "distance_Å": 3.0, "neighbours": 2, "spins": "opposed", "J_meV": -14.1}]}, "ground_state": {"method": "r²SCAN+U", "program": "dft", "energy_above_hull_meV_per_atom": 11, "magnetic_order": "antiferromagnetic"}, "notes_on_the_results": {"notes": ["In this calculation it is an insulator. The moment on O3 (0.10 μB) counts as induced, and not as a spin. Induced moments are by Hirshfeld's partitioning.", "All of one atom's couplings add up to: Cr1 +32.8, Cr2 +114, Cr3 +66.2 meV. In such a sum each counts as positive where it favours this order. The model fades them out between 7 and 14 Å, and each sum is of the faded ones, though the chief couplings are given whole. In the model, parallel spins lie 75 meV per spin above this order, with the structure held.", "Cooled in UppASD, the model ends in another collinear order, 0.04 meV per spin below this order. That gain is 0.1% of the cooled state's energy. In that state the Cr3–Cr3 pairs at 5.11 Å that are parallel in this order have a mean cosine of −1.00, and the Cr2–Cr3 pairs at 5.76 Å that are parallel in this order have a mean cosine of −1.00.", "In a classical Monte Carlo (UppASD) the cooled state orders at 88 K, against 334 K in mean field. That state isn't the collinear order that was calculated, but is nearly level with it and has no net moment either, so its temperatures are taken for the crystal's. In one direction its order has next to no stiffness, since its layers or chains are hardly coupled or since couplings cancel, and a lone layer or chain of such spins never quite orders. So the Monte Carlo's figure is only an estimate: the temperature at which the order spreads across the finite sample that was simulated, or across one of its layers. Whether and where the real crystal orders would depend on its anisotropy and on quantum fluctuations, which are left out.", "The response is on a k-mesh of 60 points, with a smearing of 0.05 eV.", "For Cr, Mn, Fe and Ni, r²SCAN's couplings are usually too strong (judging by Alaei et al., arXiv:2504.15764). Classical spins order too low, which partly hides that in the temperature."]}, "run_times": {"this_property": ["r²SCAN single point (28 atoms, 54 k-points, spin-polarised, light settings): 14 s on 16 vCPUs (Intel Xeon).", "r²SCAN single point with exchange couplings (28 atoms, 60 k-points, spin-polarised): 14 min on 16 vCPUs (Intel Xeon).", "UppASD, classical Heisenberg Monte Carlo temperature scan with the model's ground state and spin waves (10 spins and 1,794 couplings per cell, supercells of some thousands of spins): 7.3 min on 2 vCPUs (AMD EPYC).", "Together these used 4.2 vCPU-hours."]}}